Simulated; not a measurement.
{"formula": "Fe2Ir3", "space_group": "R-3m", "property": "altermagnetism and spin splitting", "method": {"name": "r²SCAN", "program": "dft", "known_error": "Its classing of a given order agreed with a second analysis for all 137 antiferromagnets in our tests, so it is as sure as the calculated order and structure."}, "notes": ["The values leave out spin–orbit coupling.", "The remaining notes are on the crystal's structure and ground state.", "r²SCAN puts the magnetic metals Cr, Fe and Co too low in energy beside many of their compounds, so one that has been made can seem unstable, most of all where that element is among its competing phases.", "r²SCAN can give a metal moments that are too large, or that the real one lacks, and can choose the wrong order."], "values": {"is_altermagnet": false, "largest_spin_moment_within_a_sphere_μB": 3.08}, "structure": {"cell": {"a": 2.697, "c": 32.188}, "sites": [["Fe", "6c", 0, 0, 0.3991], ["Ir", "3a", 0, 0, 0], ["Ir", "6c", 0, 0, 0.2025]], "relaxed_in": "r²SCAN", "starting_structure": "a calculated one from the Alexandria database"}, "ground_state": {"method": "r²SCAN", "program": "dft", "energy_above_hull_meV_per_atom": 88, "magnetic_order": "antiferromagnetic"}, "notes_on_the_results": {"notes": ["In the calculated order, spins are parallel out to 2.70 Å, and opposed in all of the Fe–Fe pairs at 4.51 Å and in none at 4.67 Å. The real crystal's pattern can be another.", "It isn't an altermagnet, since an inversion takes one spin's atoms to the other's, which makes the two spins' bands the same at every k-point. None of the orders that were searched is one."]}}